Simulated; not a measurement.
{"formula": "Ca4AmN5", "space_group": "I4/m", "property": "magnetic ordering temperature, exchange couplings and magnons", "method": {"name": "r²SCAN linear response, with a classical Monte Carlo", "program": "The DFT code and UppASD 6.0.2"}, "notes": ["The spins are turned slightly, with all the electrons free to relax, and the energy is mapped on E = −Σ J e·e over pairs of unit vectors, so a positive J favours parallel spins.", "The response is on a k-mesh of 1,000 points, with 112 empty bands and a smearing of 0.1 eV.", "The Curie–Weiss temperature is much rougher than an ordering temperature, and can have the wrong sign where couplings compete.", "An element's sites are numbered as they come in the structure.", "The remaining notes are on the crystal's structure and ground state.", "Nearly all the compounds of Am from which the hull is built are copies of like elements' compounds, so a missing competing phase is likelier than usual.", "A partly filled 5f shell has several states in r²SCAN, and a calculation can end in one that is up to 0.1 eV per atom above the lowest, with another gap and another ranking of the magnetic orders. In our tests, r²SCAN's volumes for metals with moments on americium ran from 4 to 15% too large. In our tests against measurement, r²SCAN bound trivalent americium too weakly, by about 0.8 eV for each Am atom, and tetravalent by 0.4. So it can make americium divalent where it really isn't.", "The ground state's moments on americium are the spins alone, without the orbital moments that spin–orbit coupling brings. In trivalent americium, the usual kind, the orbital moment cancels the spin, so americium may really have no moment.", "DFT can miss strong correlation in the 5f bands of americium, so the real states at the Fermi level may be quite different.", "r²SCAN can give a metal moments that are too large, or that the real one lacks, and can choose the wrong order."], "values": {"curie_temperature_K": null}, "structure": {"cell": {"a": 7.709, "c": 4.897}, "sites": [["Ca", "8h", 0.2032, 0.3988, 0], ["Am", "2a", 0, 0, 0], ["N", "2b", 0, 0, 0.5], ["N", "8h", 0.0807, 0.7412, 0]], "relaxed_in": "r²SCAN", "starting_structure": "a guess, made by putting other elements into another crystal's structure, with its cell estimated from like compounds, by learned potentials and a fit to DFT's volumes"}, "ground_state": {"method": "r²SCAN", "program": "dft", "energy_above_hull_meV_per_atom": 32, "magnetic_order": "ferromagnetic"}, "notes_on_the_results": {"notes": ["Because of the f moments of Am, none of the figures below is given as a value.", "In this calculation it is a metal. Its spins are Am 2.00 μB, with what they induce around them. The moments on N1 (0.34 μB) and N2 (0.28 μB) count as induced, and not as spins. Spin–orbit coupling is left out, and the functional describes the f moments of Am badly, so what follows may be far from the truth.", "The chief couplings in meV, each with the first atom's number of such neighbours: Am–Am +2.64 (2 at 4.90 Å), +3.03 (8 at 5.98 Å), −1.04 (4 at 7.71 Å), +0.15 (8 at 9.14 Å), 0.00 (8 at 9.14 Å), +3.42 (2 at 9.79 Å).", "All of one atom's couplings add up to: Am +30.6 meV. The model fades them out between 7 and 14 Å, and each sum is of the faded ones, though the chief couplings are given whole.", "In the model this order is stable against every small turn, so no spiral, canting or other order lies lower.", "In a classical Monte Carlo (UppASD) it orders at 93 K, against 119 K in mean field. The Curie–Weiss temperature is +119 K.", "Magnons, by UppASD's linear spin-wave theory without anisotropy: their band is 55 meV wide, and the stiffness D of ħω = Dq² is 176 meV Å², the geometric mean of three principal values that run from 120 to 370. That is an exchange stiffness A of 0.97 pJ/m. The higher magnons would be broadened by the electrons' spin flips."]}, "run_times": {"this_property": ["r²SCAN single point (10 atoms, 96 k-points, spin-polarised, light settings): 16 s on 4 vCPUs (Intel Xeon).", "r²SCAN single point with exchange couplings (10 atoms, 10×10×10 k-mesh, spin-polarised): 33 min on 16 vCPUs (Intel Xeon).", "UppASD, classical Heisenberg Monte Carlo temperature scan with the model's ground state and spin waves (1 spin and 38 couplings per cell, supercells of some thousands of spins): 22 s on 16 vCPUs (AMD EPYC).", "Together these used 9.0 vCPU-hours."]}}